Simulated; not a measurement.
{"formula": "YNiPt2", "space_group": "P4/mmm", "property": "magnetic ground state among collinear orders", "method": {"name": "r²SCAN", "program": "dft", "known_error": "On metals of V to Ni other than oxides and halides in our tests, it told rightly whether a magnet has a net moment or is an antiferromagnet in 82 of 96, made strong magnets' net moments 14% too large on average, and gave moments to 13 of 22 that have no magnetic order. Its competing phases and elements may have used any of our builds. Put on one zero, their energies agreed within 0.13 meV per atom in nine of ten, but about one magnetic run in fifty ended in another state."}, "notes": ["The moments are spins alone, and a site's is that within a sphere whose radius is about 0.4 of its atom's shortest bond.", "The values with spin–orbit coupling rest on a further run, with no atom moved and the spins started along c. All the others leave it out.", "Moments that are too large can reverse the polarisation's sign, as they do in iron.", "In our tests r²SCAN made most magnetic metals' net moments too large, a few by over half. A weak moment can be several times too large, and even a large one may not be real."], "caution": "Some of these results are doubtful; see the notes after them.", "values": {"magnetic_order": "ferromagnetic", "kind_of_order_is_decided_in_this_method": true, "net_moment_μB_per_formula_unit": 0.51, "magnetisation_T": 0.092, "site_moments_μB": {"Y": -0.04, "Ni": 0.52, "Pt": 0.07}, "spin_polarisation_at_fermi_level_percent": -69, "with_spin_orbit": {"sizes_of_spin_moments_μB": {"Ni": 0.53}, "net_spin_moment_μB_per_formula_unit": 0.53}, "without_it_on_the_same_k_points": {"sizes_of_spin_moments_μB": {"Ni": 0.52}, "net_spin_moment_μB_per_formula_unit": 0.51}, "list_of_orders": [{"order": "parallel spins", "energy_meV_per_magnetic_atom": 0}, {"order": "spins opposed in half of the Ni–Ni pairs at 3.99 Å and none at 4.04 Å", "energy_meV_per_magnetic_atom": 12.3}, {"order": "spins opposed in all of the Ni–Ni pairs at 3.99 Å and all at 4.04 Å", "energy_meV_per_magnetic_atom": 29}, {"order": "spins opposed in none of the Ni–Ni pairs at 3.99 Å and half at 4.04 Å (0.4 μB on Ni)", "energy_meV_per_magnetic_atom": 32}]}, "structure": {"cell": {"a": 4.035, "c": 3.999}, "sites": [["Y", "1a", 0, 0, 0], ["Ni", "1c", 0.5, 0.5, 0], ["Pt", "2e", 0, 0.5, 0.5]], "relaxed_in": "r²SCAN", "starting_structure": "a calculated one from the Alexandria database"}, "ground_state": {"method": "r²SCAN", "program": "dft", "energy_above_hull_meV_per_atom": 101}, "notes_on_the_results": {"notes": ["By their coarse meshes of k-points, the list's energies can be several meV off.", "The polarisation is averaged over about 0.1 eV, and is negative since it favours the minority spin.", "This is the lowest state found from eight collinear starts. The list's distances and energies, per Ni, are from rougher runs with fewer k-points, on the structure relaxed from parallel spins. With the two compared states relaxed and with the full k-points, the best other state of short period (spins opposed in all of the pairs at 3.99 Å and all at 4.04 Å) lies 27 meV per Ni higher. An order that turns over less often, as with two layers up and two down, or unevenly, as with one spin in four, lies closer to parallel spins, at +12.4 meV per Ni with the full k-points, but isn't counted as the best other state. The list leaves out further states, from +32 up."]}}